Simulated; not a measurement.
{"formula": "SiC", "space_group": "F-43m", "property": "a dopant's or impurity's charge states, levels and formation energy", "of": {"defect": "interstitial Ru"}, "series": ["Guests between the atoms in SiC (F-43m)", "Ru between the atoms in different crystals"], "results": {"r²SCAN": {"method": {"name": "r²SCAN supercell at one k-point, searched from several starting structures in PBEsol, corrected for its size, and set against HSE06's band edges, with the energies of the states that are stable or nearly so from a larger supercell of 144 atoms", "program": "VASP 6.6.1 for the supercells and the alignment of the band edges, and our DFT code for the host's permittivities, gap in HSE06 and competing phases, with our own scripts for the search, the relaxations and the size correction", "known_error": "As it's run here, against 10 measured levels of interstitials (all in Si or Ge), this method was 0.08 eV off on average, or 7% of the gap (18% at worst), where guessing mid-gap is 27% off. Any that it didn't find in the gap (2) count as at its edge. That passed our mark. As it's run here, against 33 measured levels of 4d and 5d metals on a site (21 in Si or Ge), this method was 0.18 eV off on average, or 14% of the gap (35% at worst), and mostly too high, where guessing mid-gap is 26% off. Any that it didn't find in the gap (5) count as at its edge. That passed our mark. The tests of the method as it's run here weren't blind: the calculation, and our rules for which values count, were refined after results on those cases had been seen, though nothing was fitted to them. Formation energies were checked only for 8 interstitial 3d metals in Si, and were 0.43 eV (16%) from measured ones on average, and mostly too low.", "formation_energies": "They are VASP's, all lowered by 0.19 eV, which is our DFT code's difference from it on single points at a charge of +2, each with its own elements. That is because VASP's PAW files here are lighter."}, "values": {"host_band_gap_in_HSE06_eV": 2.23, "stable_charges": [2, 1, 0], "further_charges_may_be_stable": true, "transition_levels": [{"charges": "+2/+1", "above_valence_band_eV": 1.99, "below_conduction_band_eV": 0.24}, {"charges": "+1/0", "above_valence_band_eV": null, "below_conduction_band_eV": null}], "formation_energy_with_fermi_level_at_valence_band_top_eV": {"+2": 4.78, "+1": 6.77, "0": null}, "formation_energy_with_fermi_level_in_mid_gap_eV": 7.01, "growth_for_these_energies": {"favours_the_defect": "most", "chemical_potentials_from_elements_at_0_K_eV": {"Ru": -0.73}, "in_equilibrium_with": ["elemental C", "solid RuSi from the Materials Project"]}, "unpaired_electrons": {"+2": 0, "+1": 1}}, "bader_charges": {"method": "Bader's partition of r²SCAN's density in our DFT code, on VASP's structures and spins, in units of e. They are usually much smaller than formal charges.", "by_the_cell's_charge": {"+2": {"guest": -0.24, "nearest_neighbours": [{"element": "Si", "count": 4, "mean_charge": 2.82, "in_the_perfect_crystal": 2.89}, {"element": "C", "count": 6, "mean_charge": -2.58, "in_the_perfect_crystal": -2.89}]}, "+1": {"guest": -0.28, "nearest_neighbours": [{"element": "Si", "count": 4, "mean_charge": 2.78, "in_the_perfect_crystal": 2.89}, {"element": "C", "count": 6, "mean_charge": -2.61, "in_the_perfect_crystal": -2.89}]}, "−1": {"guest": -1.01, "nearest_neighbours": [{"element": "Si", "count": 5, "mean_charge": 2.75, "in_the_perfect_crystal": 2.89}, {"element": "C", "count": 4, "mean_charge": -2.6, "in_the_perfect_crystal": -2.89}]}}}, "second_code": {"method": "Our DFT code repeated the stable states in r²SCAN as single points on VASP's structures and spins, with its own PAW files and its own energies of the elements. It then searched each for a lower electronic state, with the spin free and the atoms held. The structures, the band edges, any change in a larger supercell and any hydrogen-like estimate are taken from the first calculation, so those aren't checked.", "levels_above_valence_band": {"(+2/+1)": {"VASP_eV": 1.99, "dft_eV": 1.99, "difference_as_percent_of_the_gap": 0.3}}, "formation_energy_from_the_elements_in_mid_gap": {"VASP_eV": 6.47, "dft_eV": 6.28, "difference_as_percent": -3.0}, "search_by_charge": {"+2": "It found no state more than 0.05 eV lower.", "+1": "It found no state more than 0.05 eV lower.", "−1": "It found no state more than 0.05 eV lower."}}}, "HSE06": {"method": {"name": "HSE06 supercell at one k-point, with the atoms relaxed from where r²SCAN left them after a search in PBEsol, and corrected for its size, with r²SCAN's changes of energy in a larger supercell of 144 atoms", "program": "Our DFT code, after the semilocal runs in VASP 6.6.1, with our own scripts for the search, the relaxations and the size correction", "known_error": "As it's run here, against 9 measured levels of interstitials (all in Si or Ge), this method was 0.13 eV off on average, or 12% of the gap (28% at worst), where guessing mid-gap is 26% off. Any that it didn't find in the gap (2) count as at its edge. That missed our pass mark, since it lacked over a fifth of the levels. It gave no value for 1 more. As it's run here, against 33 measured levels of 4d and 5d metals on a site (21 in Si or Ge), this method was 0.12 eV off on average, or 10% of the gap (32% at worst), and mostly too high, where guessing mid-gap is 26% off. Any that it didn't find in the gap (6) count as at its edge. That passed our mark. The tests of the method as it's run here weren't blind: the calculation, and our rules for which values count, were refined after results on those cases had been seen, though nothing was fitted to them."}, "values": {"host_band_gap_eV": 2.23, "stable_charges": null, "transition_levels": [{"charges": "+2/+1", "above_valence_band_eV": 1.9, "below_conduction_band_eV": 0.33, "doubt": "One of its states may have a widely spread carrier, so it is less sure"}]}}, "DD-RSH-CAM": {"method": {"name": "DD-RSH-CAM supercell at one k-point, with the atoms relaxed from where r²SCAN left them after a search in PBEsol, and corrected for its size, with r²SCAN's changes of energy in a larger supercell of 144 atoms", "program": "Our DFT code, after the semilocal runs in VASP 6.6.1, with our own scripts for the search, the relaxations and the size correction", "known_error": "As it's run here, against 9 measured levels of interstitials (all in Si or Ge), this method was 0.23 eV off on average, or 20% of the gap (54% at worst), and mostly too high, where guessing mid-gap is 26% off. Any that it didn't find in the gap (2) count as at its edge. That missed our pass mark, since it lacked over a fifth of the levels. It gave no value for 1 more. As it's run here, against 31 measured levels of 4d and 5d metals on a site (21 in Si or Ge), this method was 0.17 eV off on average, or 13% of the gap (32% at worst), and mostly too high, where guessing mid-gap is 25% off. Any that it didn't find in the gap (6) count as at its edge. That passed our mark. It gave no value for 2 more. The tests of the method as it's run here weren't blind: the calculation, and our rules for which values count, were refined after results on those cases had been seen, though nothing was fitted to them."}, "values": {"stable_charges": null, "transition_levels": null}}}, "agreement": "This defect has no settled list of stable charges in HSE06 or DD-RSH-CAM, so the functionals aren't compared on those, or on whether it has donor or acceptor levels. The one level that can be compared is (+2/+1): r²SCAN and HSE06 put it 89% and 85% of the way up their gaps, and differ by 4% of the gap. Levels that aren't settled in r²SCAN and DD-RSH-CAM are left out of this comparison, and may differ more. These results aren't independent: the hybrids start from r²SCAN's structures and spins, or from each other's, and try no other charge, and r²SCAN takes HSE06's band edges.", "formation_energy_from_the_elements_in_mid_gap": {"about": "The guest comes from its element at 0 K, and any atom that it replaces returns to its own, so no compound limits their chemical potentials. The Fermi level is in the middle of HSE06's gap, and each method has its own lowest charge there. The elements have r²SCAN's structures and magnetic orders in each method, but for weak moments and moves worth under 0.05 eV, and any change that r²SCAN found in a larger supercell is added in each. Unless it's noted otherwise, the r²SCAN and rev-vdW-DF2 values are VASP's, shifted by our DFT code's difference from it on single points in r²SCAN. The HSE06 value comes from the same code and supercells as its levels, with no dispersion forces. The rev-vdW-DF2 value comes from single points in VASP on r²SCAN's structures and spins, at each charge within 0.5 eV of the lowest in r²SCAN. HSE06's and rev-vdW-DF2's formation energies haven't been checked against measurements.", "r²SCAN": {"program": "VASP, shifted towards our DFT code", "charge": 2, "energy_eV": 6.28}, "HSE06": {"no_value": "It isn't settled in this method."}, "rev-vdW-DF2": {"program": "VASP, shifted towards our DFT code", "charge": 2, "energy_eV": 6.44}, "agreement": {"on_the_sign": "they agree", "spread_eV": 0.16, "spread_as_percent_of_the_mean_size": 3}}, "explaining_quantities": {"about": "These are for the first supercell, and the charges that came out stable, except those whose energy is only an estimate. Each functional relaxes from the last one's structure, and stops once it's predicted to gain under 8 meV more (16 in r²SCAN, after its first step), so distances may be a few hundredths of an Å off its own minimum, or still the last one's. One k-point can split bonds that should be equal, by as much as 6% for a soft centre in a narrow gap, and so a splitting of that size doesn't show a real distortion. A guest's move off its site may be false too. Orbitals are Kohn–Sham ones at the supercell's one k-point, which misses the band edges, and count from that functional's own valence-band top with no correction for the cell's charge, so they aren't transition levels. The nearest atoms needn't all be bonded.", "host_band_edges_on_r²SCAN's_structure_with_the_mean_potentials_aligned": {"r²SCAN": {"valence_band_top_eV": 0.0, "conduction_band_bottom_eV": 1.72}, "HSE06": {"valence_band_top_eV": -0.49, "conduction_band_bottom_eV": 1.74}}, "host_static_permittivity_in_r²SCAN_principal_values": [9.9, 9.9, 9.9], "r²SCAN": {"moments_and_shares": "within VASP's atomic spheres", "by_charge": {"+2": {"nearest_atoms_Å": {"Si": [2.15, 2.15, 2.15, 2.15], "C": [2.21, 2.21, 2.21, 2.21, 2.21, 2.21]}, "largest_move_of_a_host_atom_Å": 0.27, "the_cell's_moment_μB": 0, "highest_filled_orbital": {"eV": -0.28, "percent_on_the_guest": 5}, "lowest_empty_orbital": {"eV": 2.02, "percent_on_the_guest": 29}}, "+1": {"nearest_atoms_Å": {"Si": [2.15, 2.15, 2.16, 2.16], "C": [2.21, 2.21, 2.21, 2.22, 2.22, 2.22]}, "largest_move_of_a_host_atom_Å": 0.27, "the_cell's_moment_μB": 1, "moment_on_the_guest_μB": 0.12, "highest_filled_orbital": {"eV": 1.9, "percent_on_the_guest": 28}, "lowest_empty_orbital": {"eV": 2.12, "percent_on_the_guest": 24}}, "-1": {"is_settled": false, "nearest_atoms_Å": {"C": [2.01, 2.09, 2.16, 2.18], "Si": [2.18, 2.27, 2.29, 2.32, 2.32, 2.46]}, "largest_move_of_a_host_atom_Å": 0.38, "the_cell's_moment_μB": 1, "moment_on_the_guest_μB": 0.31, "highest_filled_orbital": {"eV": 1.18, "percent_on_the_guest": 44}, "lowest_empty_orbital": {"eV": 1.9, "percent_on_the_guest": 42}}}}, "HSE06": {"moments_and_shares": "Hirshfeld's and Voronoi's, in our DFT code", "by_charge": {"+2": {"is_settled": false, "nearest_atoms_Å": {"Si": [2.15, 2.15, 2.15, 2.15], "C": [2.19, 2.19, 2.19, 2.2, 2.2, 2.2]}, "largest_move_of_a_host_atom_Å": 0.26, "the_cell's_moment_μB": 0, "highest_filled_orbital": {"eV": -0.29, "percent_on_the_guest": 1}, "lowest_empty_orbital": {"eV": 2.59, "percent_on_the_guest": 6}}, "+1": {"is_settled": false, "nearest_atoms_Å": {"Si": [2.15, 2.15, 2.15, 2.15], "C": [2.2, 2.2, 2.2, 2.2, 2.2, 2.2]}, "largest_move_of_a_host_atom_Å": 0.27, "the_cell's_moment_μB": 1, "moment_on_the_guest_μB": 0.11, "highest_filled_orbital": {"eV": 2.17, "percent_on_the_guest": 8}, "lowest_empty_orbital": {"eV": 2.68, "percent_on_the_guest": 5}}, "-1": {"is_settled": false, "nearest_atoms_Å": {"C": [1.99, 2.07, 2.14, 2.16], "Si": [2.18, 2.27, 2.29, 2.32, 2.33, 2.46]}, "largest_move_of_a_host_atom_Å": 0.37, "the_cell's_moment_μB": 1, "moment_on_the_guest_μB": 0.32, "highest_filled_orbital": {"eV": 1.27, "percent_on_the_guest": 24}, "lowest_empty_orbital": {"eV": 2.56, "percent_on_the_guest": 18}}}}, "DD-RSH-CAM": {"moments_and_shares": "Hirshfeld's and Voronoi's, in our DFT code", "by_charge": {"+2": {"is_settled": false, "nearest_atoms_Å": {"Si": [2.14, 2.14, 2.14, 2.15], "C": [2.19, 2.19, 2.19, 2.2, 2.2, 2.2]}, "largest_move_of_a_host_atom_Å": 0.26, "the_cell's_moment_μB": 0, "highest_filled_orbital": {"eV": -0.3, "percent_on_the_guest": 1}, "lowest_empty_orbital": {"eV": 2.85, "percent_on_the_guest": 5}}, "+1": {"is_settled": false, "nearest_atoms_Å": {"Si": [2.15, 2.15, 2.15, 2.15], "C": [2.2, 2.19, 2.2, 2.2, 2.2, 2.2]}, "largest_move_of_a_host_atom_Å": 0.26, "the_cell's_moment_μB": 1, "moment_on_the_guest_μB": 0.09, "highest_filled_orbital": {"eV": 2.12, "percent_on_the_guest": 6}, "lowest_empty_orbital": {"eV": 2.93, "percent_on_the_guest": 4}}, "-1": {"is_settled": false, "nearest_atoms_Å": {"C": [1.99, 2.07, 2.14, 2.16], "Si": [2.18, 2.27, 2.29, 2.32, 2.33, 2.46]}, "largest_move_of_a_host_atom_Å": 0.37, "the_cell's_moment_μB": 1, "moment_on_the_guest_μB": 0.36, "highest_filled_orbital": {"eV": 1.22, "percent_on_the_guest": 22}, "lowest_empty_orbital": {"eV": 2.87, "percent_on_the_guest": 17}}}}}, "structure": {"host": {"relaxed_in": "r²SCAN", "relaxed_by": "our DFT code", "cell": {"a": 4.357}, "sites": [["Si", "4a", 0, 0, 0], ["C", "4c", 0.25, 0.25, 0.25]], "starting_structure": "a measured one from the Crystallography Open Database"}, "defect_in_r²SCAN": {"supercell_vectors_Å": [[0.0, -4.357, 8.713], [8.713, 0.0, 4.357], [-4.357, 8.713, 0.0]], "the_16_nearest_atoms_from_the_guest_by_charge_Å": {"+2": [["Si", -1.24, 1.24, -1.24], ["Si", -1.24, -1.24, 1.24], ["Si", 1.24, -1.25, -1.24], ["Si", 1.25, 1.24, 1.24], ["C", 0.01, 2.21, 0.0], ["C", 2.21, -0.01, 0.0], ["C", 0.01, 0.0, 2.21], ["C", 0.0, -2.21, 0.01], ["C", 0.0, -0.01, -2.21], ["C", -2.21, 0.0, 0.0], ["Si", 3.27, 1.1, -1.11], ["Si", -1.1, 1.11, 3.27], ["Si", -1.11, -3.27, -1.1], ["Si", -1.1, 3.28, 1.11], ["Si", 1.11, 1.1, -3.28], ["Si", -1.11, -1.12, -3.27]], "+1": [["Si", 1.23, -1.26, -1.25], ["Si", -1.23, -1.25, 1.25], ["Si", -1.23, 1.26, -1.25], ["Si", 1.23, 1.25, 1.25], ["C", 0.01, 2.21, 0.0], ["C", 0.0, -2.21, 0.01], ["C", 0.01, 0.01, 2.21], ["C", 0.0, -0.01, -2.22], ["C", 2.22, -0.01, 0.0], ["C", -2.22, 0.0, 0.01], ["Si", -1.11, -3.26, -1.1], ["Si", -1.09, 1.11, 3.26], ["Si", 3.27, 1.09, -1.11], ["Si", 1.11, 3.26, -1.11], ["Si", -1.1, 3.27, 1.11], ["Si", -1.11, -1.12, -3.27]], "-1, not settled": [["C", 1.33, 1.28, -0.81], ["C", -1.32, -1.31, -0.96], ["C", -1.2, 1.11, 1.42], ["C", 1.13, -1.21, 1.41], ["Si", -0.21, -0.2, -2.16], ["Si", -0.04, 2.26, 0.2], ["Si", 2.28, -0.05, 0.21], ["Si", -2.31, -0.05, 0.19], ["Si", -0.05, -2.32, 0.18], ["Si", -0.04, -0.05, 2.46], ["C", 1.04, -1.18, -3.12], ["C", -1.17, 1.04, -3.13], ["C", -1.14, 3.25, -0.92], ["C", 3.25, -1.16, -0.92], ["C", -3.33, 1.06, -0.9], ["C", 1.05, -3.34, -0.91]]}}}, "notes": {"on all the methods": ["Charges from +4 to −2 were calculated, in a supercell of 72 atoms whose images lie 9.7 Å apart. There, at one mean-value k-point, away from Γ, VASP relaxed 101 defect structures with PBEsol, and then, with r²SCAN, the best at each charge that the defect held. A relaxation stops, often at its first step in the second functional, once it is predicted to gain under 4 meV more in the first or 8 meV in the second (16 after its first step), and that gain is counted. One that runs out of steps may have up to 50 meV left. The size correction (after Kumagai and Oba) uses a static permittivity of 9.9. Of the structures in PBEsol, 52 began from random places, at charges of +2, +1, 0, −1 and −2. Where PBEsol left other forms near the best there, the lowest few were relaxed in r²SCAN too. Last, eight in PBEsol began from the best structure of a nearby charge. That stage, with its finds carried to nearby charges, lowered the first supercell's own state by 0.37 eV at 0 and 0.11 eV at −1.", "Only its likeliest places and some random ones were calculated, so a lower one may have been missed.", "A guest that takes a host atom's site, and leaves that atom between the others, can count as this defect too, but the search often misses such forms. The values aren't compared with those of the two as separate defects, which may cost less.", "Every value leaves out spin–orbit coupling, which in r²SCAN hardly changes the host's gap.", "The host was relaxed with its symmetry kept. On a coarser k-mesh that both codes took, VASP's gap with the supercell's PAW files differs from our DFT code's in HSE06 by +0.004 eV (+0.2%), and in DD-RSH-CAM by +0.025 eV (+1.0%).", "DD-RSH-CAM's share of exact exchange comes from the electronic permittivity in r²SCAN, and wasn't made self-consistent. Fitted to the screening in the random-phase approximation on r²SCAN's bands, its inverse range is 1.45 Å⁻¹.", "The search can still miss a lower structure. In 91 settled defects of a random sample, twelve further random starting structures at each charge that they held lowered the least energy at some Fermi level by over 0.1 eV in 11, in r²SCAN's first supercell. The median of those falls was 0.4 eV (17% of the gap), and the largest 1.9 eV. Counting unstable charges too, 27 of 424 states fell by over 0.1 eV. This record's values include no such further random structures.", "At a charge of 0 and −1, the stage with random starts replaced the search's earlier state, for a gain of under 0.5 eV. That earlier state didn't go on to any larger supercell or hybrid, where it could be the lower. ", "To scale any error here, 0.1 eV is 4.5% of this crystal's gap in HSE06. The tests and other runs of ours that the methods' notes cite mostly used earlier builds of the programs."], "on r²SCAN": ["Aligned by the mean electrostatic potential, HSE06's valence-band top lies 0.49 eV below r²SCAN's, and its conduction-band bottom 0.01 eV above r²SCAN's, whose gap is 1.72 eV with the supercell's settings. Unless it is said below, a deep level stays put while those edges move, so its depth changes by that edge's shift.", "With r²SCAN, VASP also relaxed the states that are stable or nearly so in a larger supercell, of 144 atoms whose images lie 12.7 Å apart, and corrected them likewise. That changed their energies by −0.11 eV at +2, −0.09 eV at +1, +0.12 eV at 0 and +0.06 eV at −1. The results include those changes, while the structures and the relaxation that follows a capture are the first cell's. Any other charge takes the change of the nearest one that was repeated. Counting from the valence-band top, the first cell alone gave (+2/+1) at 1.97 eV; (+1/0) at 2.03 eV; (0/−1) at 2.19 eV. A still larger cell might move the formation energy by up to as much again, either way.", "The level (+1/0) isn't given: a further electron may well be held like the one before it, but this method can't show how deeply. Whatever that state's energy, the charges +1 and −1 cross 2.19 eV above the valence-band top and 0.04 eV below the conduction-band bottom, so the donor level is at least that deep. At a charge of +1 the electron has a wide orbital made of the band's own states, so that electron's energy is counted from the conduction-band bottom, and moves with it from r²SCAN to HSE06.", "At a charge of +2, it has 4 Si at 2.15 Å and 6 C at 2.21 Å. At a charge of +1, with one unpaired electron and 30% of the atoms' spin on one Ru, it has 4 Si at 2.16 Å and 6 C at 2.22 Å. At a charge of −1, with one unpaired electron and 74% of the atoms' spin on one Ru and one C, it has 4 C at 2.01 to 2.18 Å and 5 Si at 2.18 to 2.32 Å.", "From its element at 0 K, whatever else that would form, it costs 0.73 eV less.", "The following capture's numbers are only for information, and aren't settled, since a carrier has a wide orbital, which so small a cell confines. At a charge of +1 the defect can capture a hole from the valence-band top, which frees 1.98 eV. The atoms then move, by 0.3 amu^½ Å in mass-weighted distance, and give 0.14 eV to phonons, so the emission peaks at 1.84 eV. Of that relaxation, 0.09 eV is the correction for the cell's size, mostly for the ions' polarisation beyond it. The motion and its forces are only those within the cell. They relax too little within the cell for the phonons' energy to be told from noise, but by a classical estimate the band is 0.20 eV wide at half its height at 300 K. As it came, that energy is 82 meV, for a Huang–Rhys factor of 1.7, which is only for information. The two states' parabolas cross 6.0 eV up, which is the classical barrier to capture without light. Any error in HSE06's gap passes into these energies.", "Where Ru has a partly filled d or f shell, its levels are less sure, since r²SCAN misplaces such a shell.", "These further numbers aren't settled. By r²SCAN's own states, at +4, +3, +2, +1, 0, −1 and −2, (+1/0) lies 0.02 eV inside the conduction band. A carrier in a wide orbital is counted from its band edge there, and moves with it from r²SCAN to HSE06. The energy of so spread an electron depends on the cell. At its one k-point, the perfect crystal's lowest empty level lies 0.70 eV above the conduction-band bottom.", "Whether a charge more negative than 0 is stable isn't known, since that turns on an energy that this method can't give.", "These numbers aren't settled, and are only for information. With the Fermi level at the valence-band top, the formation energy came out at 8.95 eV or less at a charge of 0, 11.14 eV at −1 and 13.72 eV at −2. A bound isn't a run's energy, but that of the next charge with a weakly bound carrier added.", "With the Fermi level at the valence-band top, the formation energy is 7.39 eV at a charge of +4 and 6.75 eV at +3. By these runs those charges are never stable, and in a larger cell the defect may not keep them.", "The chemical potentials rest on energies at 0 K in r²SCAN, by our DFT code, of the elements, the host and any competing phases, each relaxed within its symmetry and searched for lower magnetic states in small cells. Those phases were picked from lists of known and predicted crystals by earlier calculations and learned potentials' estimates, so one may have been missed. Unmeasured cells that seem to be only the host with a little of the guest weren't counted.", "Only the nearest neighbours are listed, so longer bonds may be left out."], "on HSE06": ["Our DFT code then relaxed the perfect cell and eight of the defect's structures in HSE06, on the same lattice. The perfect cell's atoms hardly moved. The valence-band top is the perfect cell's highest level, moved by HSE06's step from its k-point to the true top, and the gap of 2.2 eV is HSE06's by our DFT code.", "A carrier is widely spread in the hybrid. Such an electron's level is less sure, and for interstitial 3d metals in Si has come out too shallow.", "A charge of −1 isn't counted, since its last carriers may belong to the host, and stay near the defect only in so small a cell. But it may be a real state of the defect.", "At each structure's end our DFT code searched for a lower electronic state, with the net spin free. The atoms were held in that search, so it can miss a state that is lower only once they have moved. For the states that count it found none more than 0.03 eV lower.", "With r²SCAN, VASP also relaxed the states that are stable or nearly so in a larger supercell, of 144 atoms whose images lie 12.7 Å apart, and corrected them likewise. That changed their energies by −0.11 eV at +2, −0.09 eV at +1, +0.12 eV at 0 and +0.06 eV at −1. HSE06 wasn't run in that cell, and its energies at those charges are given the same changes. Any other charge takes the change of the nearest one that was repeated.", "As the Fermi level rises through the gap, the defect's charge seems to go from +2 to +1, then −1. (+2/+1) lies 1.90 eV above the valence-band top and 0.33 eV below the conduction-band bottom. (+1/−1) isn't settled: at a charge of 0, a further electron may well be held like the one before it, but this method can't show by how much. Whatever that state's energy, the charges +1 and −1 cross 2.17 eV above the valence-band top and 0.06 eV below the conduction-band bottom, so the donor level is at least that deep. The charge of −1 may not be stable at all, since the state at a charge of 0 may lie lower.", "Counting from the valence-band top, the study from r²SCAN's energies, in the same gap, has (+2/+1) at 1.98 eV; (+1/0) not settled; (0/−1) not settled. Not all of that study's levels are settled.", "At a charge of +2, it has 4 Si at 2.15 Å and 6 C at 2.19 Å. At a charge of +1, with one unpaired electron and 30% of the atoms' spin on one Ru and four Si, it has 4 Si at 2.15 Å and 6 C at 2.20 Å. At a charge of −1, with one unpaired electron and 56% of the atoms' spin on one Ru and one C, it has 4 C at 1.99 to 2.16 Å and 5 Si at 2.18 to 2.33 Å.", "The defect's own relaxation in HSE06 gained 0.04 eV at +4, 0.03 eV at +3, 0.01 eV at +2, 0.01 eV at +1, 0.02 eV at 0, 0.02 eV at −1 and 0.02 eV at −2. At a charge of +1 a carrier has a wide orbital, which in so small a cell gains up to 0.18 eV too much by exchange with itself, so it may be bound that much less.", "The following capture's numbers are only for information, and aren't settled, since a carrier has a wide orbital, which so small a cell confines. At a charge of +1 the defect can capture a hole from the valence-band top, which frees 1.90 eV. The atoms then move, by 0.3 amu^½ Å in mass-weighted distance, and give 0.14 eV to phonons, so the emission peaks at 1.76 eV. Of that relaxation, 0.09 eV is the correction for the cell's size, mostly for the ions' polarisation beyond it. The motion and its forces are only those within the cell. They relax too little within the cell for the phonons' energy to be told from noise, but by a classical estimate the band is 0.20 eV wide at half its height at 300 K. As it came, that energy is 79 meV, for a Huang–Rhys factor of 1.8, which is only for information. The two states' parabolas cross 5.5 eV up, which is the classical barrier to capture without light. Any error in HSE06's gap passes into these energies.", "Where Ru has a partly filled d or f shell, its levels are less sure, since its starting structures and spins come from semilocal functionals, and a hybrid too can misplace such a shell.", "These further numbers aren't settled. By HSE06's own states, at +4, +3, +2, +1, 0, −1 and −2, (+1/0) lies 0.04 eV inside the conduction band. The energy of so spread an electron depends on the cell. At its one k-point, the perfect crystal's lowest empty level lies 0.73 eV above the conduction-band bottom, and the electron gains up to 0.18 eV by exchange with itself.", "Only the nearest neighbours are listed, so longer bonds may be left out."], "on DD-RSH-CAM": ["Our DFT code then relaxed the perfect cell and eight of the defect's structures in DD-RSH-CAM, on the same lattice. The perfect cell's atoms hardly moved. The valence-band top is the perfect cell's highest level, moved by DD-RSH-CAM's step from its k-point to the true top, and the gap of 2.4 eV is DD-RSH-CAM's by our DFT code. DD-RSH-CAM's share of exact exchange falls from 100% at short range to 15% at long range, which is the inverse of the crystal's electronic permittivity, and is half way between at 0.3 Å.", "At each structure's end our DFT code searched for a lower electronic state, with the net spin free. The atoms were held in that search, so it can miss a state that is lower only once they have moved. For the states that count it found none more than 0.03 eV lower.", "With r²SCAN, VASP also relaxed the states that are stable or nearly so in a larger supercell, of 144 atoms whose images lie 12.7 Å apart, and corrected them likewise. That changed their energies by −0.11 eV at +2, −0.09 eV at +1, +0.12 eV at 0 and +0.06 eV at −1. DD-RSH-CAM wasn't run in that cell, and its energies at those charges are given the same changes. Any other charge takes the change of the nearest one that was repeated.", "Its levels in DD-RSH-CAM aren't settled, since at a charge of +1 a carrier has a wide orbital, which in so small a cell gains up to 0.3 eV too much by exchange with itself.", "Counting from the valence-band top, the study from r²SCAN's energies, in HSE06's gap of 2.2 eV, has (+2/+1) at 1.98 eV; (+1/0) not settled; (0/−1) not settled. That puts (+2/+1) 0.24 eV below HSE06's conduction-band bottom. Not all of that study's levels are settled.", "These further numbers aren't settled. By DD-RSH-CAM's own states, at +4, +3, +2, +1, 0, −1 and −2, (+2/+1) lies 0.43 eV below the conduction-band bottom, and (+1/−1) lies 0.06 eV below the conduction-band bottom. The energy of so spread an electron depends on the cell. At its one k-point, the perfect crystal's lowest empty level lies 0.74 eV above the conduction-band bottom, and the electron gains up to 0.31 eV by exchange with itself."]}, "run_times": ["HSE06 single point, with a search for lower states, in our DFT code (72 atoms): 85 s on 8 vCPUs (AMD EPYC).", "HSE06 relaxation, with a search for lower states, in our DFT code (72 atoms): 34 s on 8 vCPUs (AMD EPYC).", "HSE06 band edges of the host in our DFT code (2 atoms): 5 s on 16 vCPUs (AMD EPYC).", "HSE06 relaxation, with a search for lower states, in our DFT code, 8 runs (73 atoms): 13 to 21 s each on one H200.", "DD-RSH-CAM single point, with a search for lower states, in our DFT code (72 atoms): 107 s on 8 vCPUs (AMD EPYC).", "DD-RSH-CAM relaxation, with a search for lower states, in our DFT code (72 atoms): 48 s on 8 vCPUs (AMD EPYC).", "DD-RSH-CAM band edges of the host in our DFT code (2 atoms): 7 s on 16 vCPUs (AMD EPYC).", "DD-RSH-CAM relaxation, with a search for lower states, in our DFT code, 8 runs (73 atoms): 20 to 39 s each on one H200.", "HSE06 single point, with a search for lower states, in our DFT code (73 atoms): 12 s on one H200.", "HSE06 single point of a reference in our DFT code (2 atoms): 122 s on 8 vCPUs (Intel Xeon).", "r²SCAN single point, with a search for lower states, in our DFT code, 4 runs (72 to 73 atoms): 24 to 86 s each on 8 vCPUs (AMD EPYC, Intel Xeon).", "r²SCAN single point of a reference in our DFT code (2 atoms): 6 s on 8 vCPUs (AMD EPYC)."]}